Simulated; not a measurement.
{"formula": "Ti2NiZn2", "space_group": "P4/nmm", "property": "Bader charges", "method": {"name": "r²SCAN, with Bader's analysis of the density", "program": "our DFT code", "known_error": "In our tests on over 100 crystals, our DFT code's and VASP's mean charges of an element differed by 0.01 e in the median, and by about 0.3 e at most, in perchlorates, where our DFT code's match a calculation with all the electrons."}, "notes": ["Sites are numbered by element in the order of the structure's list, and are given only where an element's atoms differ by 0.05 e or more.", "A Bader charge is not an oxidation state: in a salt it's usually smaller, and in an alloy it also counts how the atoms share the space.", "Our own script averages the atoms' charges, and gives any maximum of the density on a bond between two like atoms of a non-metal or metalloid to those atoms.", "Electrons between the atoms, as in an electride, count as an atom's unless the density has a maximum there.", "The remaining notes are on the crystal's structure and ground state.", "r²SCAN can give a metal moments that are too large, or that the real one lacks, and can choose the wrong order."], "caution": "The crystal's structure or ground state is in some doubt; see the notes after the results.", "structure": {"origin_choice": 2, "cell": {"a": 2.938, "c": 16.453}, "sites": [["Ti", "2c", 0.25, 0.25, 0.0553], ["Ti", "2c", 0.25, 0.25, 0.6617], ["Ni", "2c", 0.25, 0.25, 0.8558], ["Zn", "2c", 0.25, 0.25, 0.2295], ["Zn", "2c", 0.25, 0.25, 0.4516]], "relaxed_in": "r²SCAN", "starting_structure": "a calculated one, made by putting other elements into a structure from the Materials Project or the Crystallography Open Database and relaxing it with the learned potential PET-OMat"}, "values": {"mean_charges_e": {"Ti": 0.97, "Ni": -0.88, "Zn": -0.48}, "charges_of_unlike_sites_e": {"Ti1": 0.87, "Ti2": 1.07, "Zn1": -0.45, "Zn2": -0.51}, "mean_basin_volumes_Å3": {"Ti": 11.9, "Ni": 14.9, "Zn": 15.9}, "electrons_outside_the_atoms_per_formula_unit": 0.09}, "ground_state": {"method": "r²SCAN", "program": "our DFT code", "energy_above_hull_meV_per_atom": 74, "magnetic_order": "antiferromagnetic", "kind_of_order_is_decided_in_this_method": false}, "notes_on_the_results": {"notes": ["The density has maxima away from the nuclei, whose 0.09 electrons per formula unit belong to no atom.", "The remaining notes are on the crystal's structure and ground state.", "The magnetic order is undecided, since the lowest states are too close to rank with confidence."]}, "run_times": {"this_property": ["Our DFT code, r²SCAN single point with Bader charges (20 atoms, 288 k-points, spin-polarised): 53 s on 16 vCPUs (AMD EPYC)."]}}